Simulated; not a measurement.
{"formula": "Y2Co(SO4)2(TeO3)2", "space_group": "P-1", "property": "magnetic ground state among collinear orders", "method": {"name": "r²SCAN+U (U = 2.3 eV on Co)", "program": "dft", "known_error": "On oxides and halides with a U in our tests, it told rightly whether a magnet has a net moment or is an antiferromagnet in 158 of 184, missed measured ordered moments by 0.3 μB on average, and gave an order to 10 of 11 that really have none. Its competing phases and elements may have used any of our builds. Put on one zero, their energies agreed within 0.13 meV per atom in nine of ten, but about one magnetic run in fifty ended in another state."}, "notes": ["The moments are spins alone, and a site's is that within a sphere whose radius is about 0.4 of its atom's shortest bond.", "A label such as O2 counts that element's sites, in the structure's order.", "The values with spin–orbit coupling rest on a further run, with no atom moved and the spins started along c. All the others leave it out.", "A crystal with this formula and space group has been made, but this one began from another, predicted structure, and needn't have the same arrangement of atoms.", "In our tests on oxides, the gap in r²SCAN with a U missed measured ones by 0.5 eV on average, and was about as often too wide as too narrow."], "caution": "Some of these results are doubtful; see the notes after them.", "values": {"magnetic_order": "ferromagnetic", "kind_of_order_is_decided_in_this_method": false, "net_moment_μB_per_formula_unit": 3.0, "magnetisation_T": 0.12, "site_moments_μB": {"Co": 2.62, "O2": 0.04, "O7": 0.03}, "with_spin_orbit": {"sizes_of_spin_moments_μB": {"Co": 2.61}, "net_spin_moment_μB_per_formula_unit": 3.0}, "without_it_on_the_same_k_points": {"sizes_of_spin_moments_μB": {"Co": 2.62}, "net_spin_moment_μB_per_formula_unit": 3.0}, "list_of_orders": [{"order": "spins opposed in all of the Co–Co pairs at 5.45 Å and half at 8.08 Å", "energy_meV_per_magnetic_atom": -0.7}, {"order": "spins opposed in all of the Co–Co pairs at 5.45 Å and all at 8.08 Å", "energy_meV_per_magnetic_atom": -0.7}, {"order": "spins opposed in all of the Co–Co pairs at 5.45 Å and none at 8.08 Å", "energy_meV_per_magnetic_atom": -0.7}, {"order": "spins opposed in none of the Co–Co pairs at 5.45 Å and half at 8.08 Å", "energy_meV_per_magnetic_atom": 0.0}, {"order": "parallel spins", "energy_meV_per_magnetic_atom": 0}]}, "structure": {"cell": {"a": 5.449, "b": 8.075, "c": 8.086, "alpha": 112.87, "beta": 96.01, "gamma": 107.41}, "sites": [["Y", "2i", 0.3409, 0.473, 0.2648], ["Co", "1a", 0, 0, 0], ["Te", "2i", 0.3719, 0.8515, 0.7365], ["S", "2i", 0.0788, 0.2689, 0.7788], ["O", "2i", 0.0418, 0.9186, 0.2162], ["O", "2i", 0.0547, 0.762, 0.8015], ["O", "2i", 0.1317, 0.6931, 0.3142], ["O", "2i", 0.2075, 0.4272, 0.9678], ["O", "2i", 0.2845, 0.2611, 0.673], ["O", "2i", 0.3697, 0.6089, 0.5737], ["O", "2i", 0.4018, 0.1625, 0.0788]], "relaxed_in": "r²SCAN+U (U = 2.3 eV on Co)", "starting_structure": "a calculated one from the Alexandria database"}, "ground_state": {"method": "r²SCAN+U", "program": "dft", "energy_above_hull_meV_per_atom": 0}, "notes_on_the_results": {"notes": ["By their coarse meshes of k-points, the list's energies can be several meV off.", "The lowest orders that were compared lie within 1 meV per magnetic atom of each other, so in this method the crystal would order only below about 10 K, if at all, unless other pairs of spins couple more strongly.", "The magnetic order is undecided, since the lowest states are too close to rank with confidence. One of them has opposed spins and no net moment, and the values are for another.", "No state is clearly lower than this one, of those found from nine collinear starts. The list's distances and energies, per Co, are from rougher runs with fewer k-points, on the structure relaxed from parallel spins. With the full k-points, and relaxed only where that promised a gain, the best other state lies 0.7 meV per Co lower. That is so slight that parallel spins are shown by convention. The gap depends on the order: in r²SCAN+U and on the same k-points, another state, with opposed spins and no net moment, has a gap that is 0.11 eV wider. The list leaves out further states, from 0.0 up.", "The electrons with a U may settle in several states, and this is the lowest that a search found in this cell."]}}